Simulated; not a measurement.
{"formula": "NH4NaPO3F·H2O", "space_group": "Pc", "property": "spontaneous polarisation and its reversal", "method": {"name": "r²SCAN+rVV10, by the Berry phase along a path from a relaxed non-polar structure, at 0 K", "program": "The DFT code, with our own scripts for that structure, the path, the branch and the barrier", "known_error": "No measurement tests this route's polarisation, but those of 22 ferroelectric phases were typically 28% from the measured ones in our tests."}, "notes": ["The polarisation by this route is the change from the reference, a non-polar structure halfway to the reversed crystal, on the one branch that the Berry phase follows over 8 points of a path from there to the crystal, which are interpolated and not relaxed. It is the charge that this route carries, and one that moves other atoms, or turns whole molecules, can give another size or the opposite sign.", "Protons move on this route. One that turns whole molecules or groups right over isn't tried, and may be far easier, with a polarisation of another size or the opposite sign.", "The components add as vectors along the cell's oblique axes, and so aren't projections.", "The reference was relaxed with its symmetry held, and is given with its own axes, origin and order of sites.", "The shifts of the crystal's sites run from the reference to the crystal, and are measured from the mean of the F atoms.", "The reference is the top of the path. Another route could be easier.", "The ideal field comes from the path's steepest slope of the energy against the polarisation, with the whole crystal turning over at once. Real crystals switch at far lower fields, by moving the walls between domains, if they don't break down first.", "References were sought only in the crystal's primitive cell. An antipolar order that needs a larger cell wasn't tried, and could lie far lower, even below the crystal.", "The remaining notes are on the crystal's structure and ground state.", "The gap in r²SCAN+rVV10 is typically 20 to 30% too narrow, by our tests."], "caution": "Some of these results are doubtful; see the notes after them.", "structure": {"cell": {"a": 4.842, "b": 8.878, "c": 7.623, "beta": 128.04}, "sites": [["Na", "2a", 0, 0.0394, 0], ["P", "2a", 0.3959, 0.2195, 0.5108], ["O", "2a", 0.067, 0.1735, 0.2853], ["O", "2a", 0.3378, 0.2222, 0.9889], ["O", "2a", 0.4387, 0.3883, 0.5517], ["O", "2a", 0.471, 0.128, 0.7024], ["N", "2a", 0.8935, 0.4476, 0.0109], ["H", "2a", -0.0213, 0.3527, 0.1092], ["H", "2a", 0.1039, 0.494, 0.5415], ["H", "2a", 0.3513, 0.1976, 0.8692], ["H", "2a", 0.5797, 0.2092, 0.1217], ["H", "2a", 0.7329, 0.4155, 0.8447], ["H", "2a", 0.7461, 0.4863, 0.5376], ["F", "2a", 0.7088, 0.1771, 0.5]], "relaxed_in": "r²SCAN+rVV10", "starting_structure": "a measured one from the Crystallography Open Database"}, "values": {"spontaneous_polarisation_μC_per_cm2": null, "switching_barrier_upper_bound_meV_per_atom": 114, "polar_well_depth_upper_bound_meV_per_atom": 114, "ideal_switching_field_upper_bound_MV_per_cm": 67.5, "polarisation_by_this_route_μC_per_cm2": 50.0, "its_components_along_the_axes_μC_per_cm2": {"a": 48.4, "c": -2.6}, "quanta_between_branches_μC_per_cm2": {"a": 30.1, "c": 47.3}, "shifts_along_the_polarisation_Å": {"Na": 1.41, "P": 0.85, "O1": 0.35, "O2": 0.68, "O3": 0.86, "O4": 0.29, "N": 0.84, "H1": 0.78, "H2": 0.78, "H3": 1.32, "H4": 1.21, "H5": 0.87, "H6": 0.93, "F": 0.0}, "reference_band_gap_eV": 5.41, "reference_energy_above_the_crystal_meV_per_atom": 114, "reference_structure": {"space_group": "Pmmn", "origin_choice": 2, "cell": {"a": 4.382, "b": 6.666, "c": 8.602}, "sites": [["Na", "2a", 0.25, 0.25, 0.0315], ["P", "2b", 0.25, 0.75, 0.2191], ["O", "2b", 0.25, 0.75, 0.3925], ["O", "2b", 0.25, 0.75, 0.8025], ["O", "4e", 0.25, 0.559, 0.1286], ["N", "2a", 0.25, 0.25, 0.4179], ["H", "4e", 0.25, 0.1264, 0.3479], ["H", "4e", 0.25, 0.6327, 0.869], ["H", "4f", 0.0573, 0.25, 0.4882], ["F", "2a", 0.25, 0.25, 0.7776]]}}, "ground_state": {"method": "r²SCAN+rVV10", "program": "dft", "energy_above_hull_meV_per_atom": 18, "magnetic_order": "none"}, "notes_on_the_results": {"notes": ["The polarisation is given as this route's and not as the crystal's, since the route breaks covalent bonds of F and P, and so doesn't show that a field could reverse the crystal.", "The path has a gap at every point that was calculated."]}, "run_times": {"this_property": ["r²SCAN+rVV10 relaxation, 3 runs (28 atoms): from 7 s (54 k-points, 2 steps) to 24 s (36 k-points, 15 steps) on 16 vCPUs (AMD EPYC), summing to 40 s.", "r²SCAN+rVV10 single point with band energies, 2 runs (28 atoms, 54 k-points): 7 s (bands at 15 k-points) and 10 s (bands at 78 k-points) on 16 vCPUs (AMD EPYC).", "r²SCAN+rVV10 single point with Berry-phase polarisation (28 atoms, 72 k-points): 47 s on 4 vCPUs (AMD EPYC).", "r²SCAN+rVV10 single point with Berry-phase polarisation, 7 runs (28 atoms, 72 k-points): 22 to 28 s each on 16 vCPUs (AMD EPYC), summing to 3.0 min.", "Together these used 66 vCPU-minutes."]}}